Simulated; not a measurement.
{"fragment": "SiF2I", "formula": "SiF2I", "face": "NiSi(010)", "about": "Part of a network of reactions for the thermal atomic layer deposition of NiSi on itself. The slab was cut from the crystal at rev-vdW-DF2's lattice (a = 5.156, b = 3.364, c = 5.600 Å), and is 6.7 Å thick, with its lowest 40% of atoms held and Ni and Si outermost. In rev-vdW-DF2 its surface energy is 16% above that of the lowest face that was tried, (111), at chemical potentials midway between those of the film's equilibria with its two neighbouring solids. In rev-vdW-DF2's tests of this slab with Cl, CO and an adatom, a finer k-mesh than the energies' moved an energy of adsorption by up to 0.01 eV (0.9%), a wider cell (where the site was the same) by 0.05 eV (3.9%), and more held layers by 0.03 eV (2.3%), where the percentages are of those energies' mean size. Large adsorbates in the wide cell also shift the top atoms sideways, by up to 0.5 Å, which those tests don't cover. ", "method": "Plane-wave PAW DFT. rev-vdW-DF2 made the structures and vibrations, from starts that learned potentials proposed, and r²SCAN+rVV10, optB88-vdW and RPBE are single points on those structures. optB88-vdW is close kin to rev-vdW-DF2, so their agreement shows little, and RPBE has no dispersion, so it binds large fragments too weakly. A star marks what is adsorbed. Each fragment is alone in its cell on a clean face, where a film that grows is crowded and rough. Energies are electronic, with no zero-point energy unless they say so. The slab is Ni40Si40, with its lowest 32 atoms held, in a cell of 1.16 nm² by 22.5 Å, with a dipole correction. Its k-mesh is 2×2 shifted for structures and 3×3 shifted for energies, which are extrapolated from a Gaussian smearing of 0.2 eV. Each energy had a search for lower electronic states. rev-vdW-DF2's also tested for a magnet, and the other methods have spin only where it found one. Free molecules and solids were relaxed in rev-vdW-DF2 too, in cells and meshes of their own, and each method has one cutoff for them and the slab. Atoms count as bonded within 1.22 times the sum of their covalent radii plus 0.1 Å, and hollows of different stacking aren't told apart. Wavenumbers are with the slab held still, so by the reduced mass the stretch of a bond to one of its atoms is too low, by up to about half where that atom is much the lighter.", "search": "The learned potential PET-MAD relaxed 112 starts, which were made by docking it at random sites. It then tried 64 changes to the lowest. Another learned potential relaxed 144 more starts. DFT relaxed 5 of the proposed structures.", "known_errors": ["Against 9 binding energies of H, O and small molecules on Ru, Rh and Ir, derived from measurements, the mean absolute error was 0.33 eV (29% of the mean size) in rev-vdW-DF2, 0.49 (43%) in r²SCAN+rVV10, 0.33 (29%) in optB88-vdW and 0.29 (25%) in RPBE. In rev-vdW-DF2, all of them were too strong. RPBE's error is mostly that of NH₃ and two alkanes, which it binds too weakly or not at all. In rev-vdW-DF2, 7 differences between them of over 0.2 eV (0.61 on average) were 25% off, and 100% had the right sign. So rev-vdW-DF2 missed our pass mark (0.2 eV and 25%, with differences under 50% off and 85% right in sign). Trends between faces are barely tested. No measured case had a halogen, a precursor or a large ligand, or was on Mo or a compound.", "A random 75 early fragments were searched again, about three times as hard and from another seed. In rev-vdW-DF2 that found a state over 0.1 eV lower (3% of a mean formation energy) in 6 of them, by at most 0.8 eV. The larger ones among them had had about 50 to 65 starts on PET-MAD, where later ones have 112."], "first_starts_that_became_something_else_on_PET-MAD": {"SiF2* + I*": 23, "SiFI* + F*": 5, "SiF* + F* + I*": 4, "SiI* + 2 F*": 1}, "formation_energy_eV": {"reaction": "2 HF(g) + SiH4(g) + HI(g) → SiF2I* + 3.5 H2(g)", "rev-vdW-DF2": -4.27, "r²SCAN+rVV10": -4.61, "optB88-vdW": -4.41, "RPBE": -3.2, "range": "1.41 eV, 34% of their mean size (0.34 eV without RPBE)", "signs": "agree"}, "in_rev-vdW-DF2": {"bonded": "Si to 1 Si; I to 1 Ni", "bonds_to_the_slab_Å": {"Si2–Si(s)": [2.34], "I4–Ni(s)": [2.7]}, "own_bonds_Å": {"F1–Si2": 1.6, "Si2–F3": 1.61, "Si2–I4": 2.54}, "bader_charge_e": -0.33, "bader_charges_e": {"F1": -0.85, "Si2": 1.76, "F3": -0.86, "I4": -0.37}, "work_function_eV": {"clean": 5.01, "with_it": 5.08}, "d_band_centre_of_the_bonded_atoms_when_clean_eV": -1.77, "largest_move_of_a_slab_atom_Å": 0.22, "wavenumbers_cm-1": "29 32 48 77 136 150 161 175 328 386 807 871", "poses_and_their_eV_above_it_on_the_structures_mesh": [["Si to 1 Si; I to 1 Ni", 0.0], ["Si to 1 Ni; I to 1 Si", 0.01], ["Si to 1 Si; I to 1 Si", 0.11]], "structure_Å": "F1 0.00 0.00 3.31; Si2 0.70 -0.95 2.22; F3 0.37 -2.45 2.69; I4 3.19 -0.71 2.67; Si(s) 0.05 -0.48 0.02; Ni(s) 3.70 -1.32 0.10"}, "run_times": ["a search for a fragment's poses with the learned potential PET-MAD (84 atoms): 584 s on 16 vCPUs (Intel Xeon).", "relaxations with a learned potential, and not DFT (84 atoms): 23 s on one shared H100.", "rev-vdW-DF2 relaxation of a slab, 6 runs (80 to 84 atoms): 40 to 108 s each on 16 vCPUs (AMD EPYC, Intel Xeon).", "rev-vdW-DF2 single point on a slab, with a search for lower electronic states, 3 runs (80 to 84 atoms): 25 to 288 s each on 16 vCPUs (AMD EPYC, Intel Xeon).", "r²SCAN+rVV10 single point on a slab, with a search for lower electronic states, 2 runs (80 to 84 atoms): 133 to 243 s each on 16 vCPUs (AMD EPYC, Intel Xeon).", "optB88-vdW single point on a slab, with a search for lower electronic states, 2 runs (80 to 84 atoms): 48 to 87 s each on 16 vCPUs (AMD EPYC, Intel Xeon).", "RPBE single point on a slab, with a search for lower electronic states, 2 runs (80 to 84 atoms): 28 to 64 s each on 16 vCPUs (AMD EPYC, Intel Xeon).", "rev-vdW-DF2 force constants of an adsorbate by finite differences in the DFT code (84 atoms): 1,311 s on 16 vCPUs (Intel Xeon)."]}